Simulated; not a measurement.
{"series": "A free film of a compound in the phase polar orthorhombic (Pca2₁) with (001) faces, 6 layers of cations thick, at its crystal's own lattice, with 3 × (H2O taken up) on each face of the cell", "what_changes": "the compound", "about": "These values are gathered from the members' own records, and the series may have further members that aren't given here. A pair of members is compared in the methods that have both. The methods disagree on it if two put it in opposite orders, each by more than any stated margin, and it's otherwise too close to tell if one is within that margin. Signs are counted likewise. A percentage is null where the mean size is within the margin. Agreement between methods doesn't show that they're right.", "quantities": [{"quantity": "the film's energy over the compound's usual crystal, against free H2O at 0 K, in meV per cation", "methods_and_checks": ["Single points, in VASP unless another code is named, on r²SCAN+rVV10 structures that the learned potential PET-MAD searched, at 0 K with static nuclei. One-shot HSE06 is HSE06's energy and levels on r²SCAN+rVV10's orbitals, without self-consistency. r²SCAN+rVV10's adsorption energies of water, with no vibrations, against 10 heats measured on oxides' powders: 39% off on average (our mark is 25%), and 10 are too large in size; the changes between them are 59% off (mark 50%), and 26 of 33 go the right way. This missed our marks. r²SCAN+rVV10's adsorption energies of water and ammonia, with no vibrations, against 6 from thermal desorption off single faces of TiO2 and MgO: 24% off on average (our mark is 25%), and 5 are too large in size; the changes between them are 40% off (mark 50%), and 6 of 6 go the right way. This met our marks. r²SCAN+rVV10's surface energies with water, against 7 measured on powders: 62% off on average (our mark is 25%), and 0 are too large in size; the changes between them are 92% off (mark 50%), and 13 of 17 go the right way. This missed our marks. A search with twice the effort, from another seed, found a lower form, by over 0.02 J/m², in 3 of 34 films with an ending or moved ions that keep their phase. The largest gain was 0.09 J/m², or 8% of their mean surface energy. The records give the forms so found, but a film with no such start may have missed as much."], "members": [{"member": "HfO2", "note": "It has left its phase, as it was cut, and its middle fits the monoclinic (P2₁/c) crystal. Some of its molecules are on no cation, and its levels depend on how those are turned, so they aren't compared.", "r²SCAN+rVV10": -96.6, "r²SCAN": -85.4, "PBEsol": -105.8, "LDA": -260.8, "one-shot HSE06": -40.8, "HSE06": -43.6}, {"member": "ZrO2", "note": "It has left its phase, as it was cut. Some of its molecules are on no cation, and its levels depend on how those are turned, so they aren't compared.", "r²SCAN+rVV10": -110.4, "r²SCAN": -97.3, "PBEsol": -119.7, "LDA": -269.6, "one-shot HSE06": -55.2, "HSE06": -57.4}, {"member": "Hf0.5Zr0.5O2", "note": "It has left its phase, as it was cut, and its middle fits the monoclinic (P2₁/c) crystal. Some of its molecules are on no cation, and its levels depend on how those are turned, so they aren't compared.", "r²SCAN+rVV10": -102.9, "r²SCAN": -91.0, "PBEsol": -112.9, "LDA": -265.3, "one-shot HSE06": -48.8, "HSE06": -51.3}], "agreement": {"margin": 3.0, "all methods": {"on_each_member's_sign": {"agree": 3, "disagree": 0}, "on_each_pair's_order": {"agree": 3, "disagree": 0}}, "r²SCAN against r²SCAN+rVV10": {"on_each_member's_sign": {"agree": 3, "disagree": 0}, "on_each_pair's_order": {"agree": 3, "disagree": 0}, "mean_difference": 12.1, "mean_absolute_difference_as_percent_of_the_mean_size": 11.7, "mean_absolute_difference_in_changes_between_members_as_percent_of_their_mean_size": 13.8}, "PBEsol against r²SCAN+rVV10": {"on_each_member's_sign": {"agree": 3, "disagree": 0}, "on_each_pair's_order": {"agree": 3, "disagree": 0}, "mean_difference": -9.5, "mean_absolute_difference_as_percent_of_the_mean_size": 9.2, "mean_absolute_difference_in_changes_between_members_as_percent_of_their_mean_size": 5.8}, "LDA against r²SCAN+rVV10": {"on_each_member's_sign": {"agree": 3, "disagree": 0}, "on_each_pair's_order": {"agree": 3, "disagree": 0}, "mean_difference": -162.0, "mean_absolute_difference_as_percent_of_the_mean_size": 156.8, "mean_absolute_difference_in_changes_between_members_as_percent_of_their_mean_size": 36.2}, "one-shot HSE06 against r²SCAN+rVV10": {"on_each_member's_sign": {"agree": 3, "disagree": 0}, "on_each_pair's_order": {"agree": 3, "disagree": 0}, "mean_difference": 55.0, "mean_absolute_difference_as_percent_of_the_mean_size": 53.3, "mean_absolute_difference_in_changes_between_members_as_percent_of_their_mean_size": 12.3}, "HSE06 against r²SCAN+rVV10": {"on_each_member's_sign": {"agree": 3, "disagree": 0}, "on_each_pair's_order": {"agree": 3, "disagree": 0}, "mean_difference": 52.5, "mean_absolute_difference_as_percent_of_the_mean_size": 50.9, "mean_absolute_difference_in_changes_between_members_as_percent_of_their_mean_size": 10.1}}}]}